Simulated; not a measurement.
{"formula": "Nb4Rh5In", "space_group": "P4/mmm", "property": "electric field gradients and quadrupole couplings", "method": {"name": "r²SCAN", "program": "dft", "known_error": "In our tests on 74 crystals, 83 quadrupole couplings of various elements lay typically 10% from the measured ones, and within 25% four times in five, though small ones can be far off."}, "notes": ["The gradients are for atoms at rest. Vzz is the tensor's principal value of largest size. A coupling is the size of eQVzz/h, for the isotope's tabulated quadrupole moment Q (Stone, IAEA, INDC(NDS)-0833, 2021). A site's number counts its element's sites in the structure's order.", "Spin–orbit coupling is left out, which can move the gradients at and beside In. In our tests it moved some heavy elements' by next to nothing, and Bi's in Bi₂Se₃ by over half."], "structure": {"cell": {"a": 2.891, "c": 18.926}, "sites": [["Nb", "2g", 0, 0, 0.1002], ["Nb", "2g", 0, 0, 0.3007], ["Rh", "1c", 0.5, 0.5, 0], ["Rh", "2h", 0.5, 0.5, 0.2006], ["Rh", "2h", 0.5, 0.5, 0.398], ["In", "1b", 0, 0, 0.5]], "relaxed_in": "r²SCAN", "starting_structure": "a calculated one from the Alexandria database"}, "values": {"sites": {"Nb1": {"Vzz_1e21_V_per_m2": -0.69, "asymmetry": 0.0, "isotope": "93Nb", "quadrupole_coupling_size_MHz": 5.36, "highest_NQR_line_MHz": 0.893}, "Nb2": {"Vzz_1e21_V_per_m2": -0.44, "asymmetry": 0.0, "isotope": "93Nb", "quadrupole_coupling_size_MHz": 3.37, "highest_NQR_line_MHz": 0.561}, "Rh1": {"Vzz_1e21_V_per_m2": 2.55, "asymmetry": 0.0}, "Rh2": {"Vzz_1e21_V_per_m2": 2.52, "asymmetry": 0.0}, "Rh3": {"Vzz_1e21_V_per_m2": 4.26, "asymmetry": 0.0}, "In": {"Vzz_1e21_V_per_m2": -3.32, "asymmetry": 0.0, "Vzz_axis": "along c", "isotope": "115In", "quadrupole_coupling_size_MHz": 61.9, "highest_NQR_line_MHz": 10.3}}}, "ground_state": {"method": "r²SCAN", "program": "dft", "energy_above_hull_meV_per_atom": 23, "magnetic_order": "none"}, "notes_on_the_results": {"notes": ["By Löwdin's projections, In's p orbital along the axis of Vzz holds 0.82 electrons, and the two across it 0.71 each on average. These counts move charge from anions to cations, so they compare only between sites with like neighbours, and to about 0.03 electron. In our tests an imbalance of under 0.2 electron followed the gradient poorly.", "At Nb1, Nb2, Rh1, Rh2 and Rh3, a coarser mesh of k-points may change the gradient by up to a quarter, or by 0.04 × 10²¹ V/m² where it is small."]}, "run_times": {"this_property": ["r²SCAN single point with electric field gradients (10 atoms, 2,352 k-points): 20 s on 16 vCPUs (AMD EPYC).", "r²SCAN single point with electric field gradients (10 atoms, 1,156 k-points): 37 s on 4 vCPUs (AMD EPYC).", "r²SCAN single point (10 atoms, 576 k-points): 31 s on 4 vCPUs (AMD EPYC).", "Together these used 9.9 vCPU-minutes."]}}